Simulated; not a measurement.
{"formula": "CrFe4Co", "space_group": "P4/mmm", "property": "optical response and colour of a metal", "method": {"name": "r²SCAN", "program": "dft", "known_error": "In our tests on 21 metals, its reflectance near 633 nm missed the measured one by 4 percentage points in the median, but by 19 to 28 in copper, TiN and AuAl₂, and in an earlier test by 38 in VN."}, "notes": ["The spectrum is that of independent particles, without local fields or spin–orbit coupling. The free electrons' damping isn't calculated, but taken as 0.1 eV. The transitions between bands are smeared by 0.1 eV, and their lifetimes, which would smooth peaks and dips, are left out.", "A reflectance is a flat surface's at normal incidence, and the colour is that of its mirror reflection in daylight. They and ε are means over polarisations. The film is free-standing and has that mean ε, and the sunlight is AM1.5G. The sphere is far smaller than the wavelength, and a value for a range is a mean over photon energy. The dip is the lowest clear local minimum from 390 to 750 nm, and its place is only rough.", "These are the figures of the magnetic order that is given, and can change much with that order. The plasma energy and colour can be far off if the moments are false.", "The lowest plasmon is taken as the first energy at which ε₁ rises through zero with an ε₂ under 2, or under 5 if that zero is sharp. The strongest peak of energy loss can lie far higher.", "The remaining notes are on the crystal's structure and ground state.", "r²SCAN puts the magnetic metals Cr, Fe and Co too low in energy beside many of their compounds, so one that has been made can seem unstable, most of all where that element is among its competing phases.", "r²SCAN can give a metal moments that are too large, or that the real one lacks, and can choose the wrong order."], "structure": {"cell": {"a": 2.843, "c": 8.655}, "sites": [["Cr", "1a", 0, 0, 0], ["Fe", "2g", 0, 0, 0.3378], ["Fe", "2h", 0.5, 0.5, 0.1679], ["Co", "1d", 0.5, 0.5, 0.5]], "relaxed_in": "r²SCAN", "starting_structure": "a calculated one from the Alexandria database"}, "values": {"unscreened_plasma_energy_of_free_electrons_eV": 4.13, "least_unscreened_plasma_energy_over_polarisations_eV": 3.55, "polarisation_of_plasmon_and_onset": "across c", "lowest_plasmon_eV": 7.02, "interband_onset_eV": null, "reflectance_percent": {"450 nm": 58, "550 nm": 54, "633 nm": 55, "650 nm": 56}, "permittivity_at_633_nm": {"ε1": 3.3, "ε2": 25}, "dip_in_reflectance": {"wavelength_nm": 520, "reflectance_percent": 53}, "interband_ε2": {"0.5 eV": 61, "0.75 eV": 52, "1 eV": 43, "1.25 eV": 32, "1.5 eV": 27, "2 eV": 25, "3 eV": 25, "5 eV": 5.7}, "colour_CIELAB": {"L*": 78, "a*": 3, "b*": -3, "C*": 4}, "sunlight_absorbed_by_an_opaque_piece_percent": 40, "daylight_through_a_10_nm_film_percent": 18, "width_of_hyperbolic_range_eV": 0.0, "absorption_of_a_small_sphere_in_water_um2_per_um3": {"400 to 700 nm": 9.9, "700 to 1350 nm": 4.6}, "mean_interband_ε2_from_800_to_2500_nm": 42}, "ground_state": {"method": "r²SCAN", "program": "dft", "energy_above_hull_meV_per_atom": 114, "magnetic_order": "ferrimagnetic"}, "notes_on_the_results": {"notes": ["The free electrons' plasma energy is 4.13 eV (4.4 across c and 3.5 along c). The plasmon is given for light polarised across c, where the crystal conducts best. That polarisation's ε₁ first rises through zero at 1.58 eV, but with an ε₂ of 25 that is too damped to count as a plasmon. The lowest zero that is sharp, or has little loss, is the plasmon at 7.02 eV. By axis, the lowest plasmons are: 7.02 eV (a zero at 1.58 eV is too damped) across c and 7.02 eV (a zero at 1.29 eV is too damped) along c.", "Up to 8 eV, the mean ε₂ of the transitions between bands has a local peak of 7.1 at 7.5 eV. For light polarised across c, the ε₂ of the transitions between bands is already over 1 at 0.3 eV, the lowest energy that is looked at, so no onset is given. A clear window, in which it stays under 1 just above the plasmon, is looked for only where the plasmon lies under 5 eV.", "At 633 nm, depending on the polarisation, it reflects 54% across c and 58% along c, a contrast of 3 points by the unrounded values.", "The absorption of a small sphere of it in water has no strong, clear peak between 0.5 and 5 eV, but rises to 75 μm² per μm³ by 5 eV. The sphere's plasmon needs ε₁ near −3.5 and a small ε₂.", "From 1.30 eV to 1.57 eV, ε₁ is negative for one polarisation and positive for another, and that is the widest of several such stretches. But to count as hyperbolic it has to be larger in size than ε₂ in both, and no such range is 0.05 eV wide. Within that stretch it comes nearest at 1.44 eV, where ε is −2.5 + 28i across c and 2.5 + 29i along c."]}, "run_times": {"this_property": ["r²SCAN single point with independent-particle optics (6 atoms, 1,152 k-points, 110 bands, k·p interpolation between the k-points, spin-polarised): 2.7 min on 4 vCPUs (AMD EPYC)."]}}